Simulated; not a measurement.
{"formula": "CaMg2", "space_group": "P6_3/mmc", "property": "relaxed structure and ground state", "method": {"name": "r²SCAN0", "program": "dft", "in_general": "The crystal is relaxed with density functional theory in a plane-wave PAW code, using r²SCAN0, a hybrid of r²SCAN with a quarter of exact exchange, with spin. DFT starts from a learned potential's guess (PET-MAD or PET-OMat) where that lies near the starting structure, and from the starting structure too where the guess goes far. A few collinear magnetic orders are tried wherever a moment survives, and the relaxation keeps the starting symmetry unless such an order lowers it. All this is at 0 K, for perfectly ordered crystals, without zero-point energy, spin–orbit coupling, a Hubbard U or long-range dispersion forces. Here r²SCAN relaxes each crystal first and searches its magnetic orders. r²SCAN0 then relaxes it again on a coarser k-mesh, and its energy is corrected to the usual mesh by the change that r²SCAN shows between the two. In HSE06, where we tested it, that leaves an error of about 2 meV per atom in an insulator, and up to 20 in a metal. Where both functionals give a crystal no moments and a gap of over 0.15 eV, and r²SCAN shows that the coarser mesh displaces its structure, that is corrected in the same way."}, "notes": ["r²SCAN0 began from r²SCAN's result, and ran on a coarser k-mesh. Its energy is corrected to the usual mesh by the change that r²SCAN shows between the two, which in a metal leaves it uncertain by 5 to 20 meV per atom."], "values": {"volume_Å3_per_atom": 28.53, "density_g_per_cm3": 1.72, "formation_energy_eV_per_atom": -0.122, "band_gap_eV": 0.0, "magnetic_order": "none"}, "structure": {"cell": {"a": 6.21, "c": 10.252}, "sites": [["Ca", "4f", "1/3", "2/3", 0.061], ["Mg", "2a", 0, 0, 0], ["Mg", "6h", 0.832, 0.664, 0.25]], "relaxed_in": "r²SCAN0", "starting_structure": "a measured one from the Crystallography Open Database", "before_relaxation": {"space_group": "P6_3/mmc", "cell": {"a": 6.261, "c": 10.157}, "sites": [["Ca", "4f", "1/3", "2/3", 0.0619], ["Mg", "2a", 0, 0, 0], ["Mg", "6h", 0.8313, 0.6626, 0.25]]}}, "measured": ["Measured at an unlisted temperature: a = 6.261 Å and c = 10.157 Å (Amerioun et al., Inorganic Chemistry, 2003; COD 4313238). The relaxed volume is 0.7% smaller. In the measured cell, the relaxed fractional coordinates put every atom within 0.01 Å of its measured place."], "notes_on_the_results": {"notes": ["Relaxed CaMg₂: space group P6_3/mmc, 12 atoms in the primitive cell, 28.53 Å³ per atom, 1.72 g/cm³", "Neighbours: Ca has 12 Mg (3 at 3.64, 3 at 3.65 and 6 at 3.66 Å) and 4 Ca (3 at 3.80 and 1 at 3.88 Å). Mg1 has 6 Mg at 3.14 Å and 6 Ca at 3.64 Å [icosahedron]. Mg2 has 6 Mg (2 at 3.08, 2 at 3.13 and 2 at 3.14 Å) and 6 Ca (2 at 3.65 and 4 at 3.66 Å) [icosahedron].", "Formation energy: −0.122 eV per atom, from fcc Ca (space group Fm-3m) and hcp Mg (space group P6_3/mmc).", "Magnetism: no moments. No lower state with moments came from a search in r²SCAN.", "r²SCAN had relaxed the crystal to 28.26 Å³ per atom.", "Band gap (r²SCAN0): none, so it is a metal."]}, "run_times": {"this_calculation": ["r²SCAN single point, 10 runs (12 atoms): from 4 s (48 k-points) to 22 s (144 k-points, spin-polarised, light settings) on 4 vCPUs (AMD EPYC), summing to 2.1 min.", "r²SCAN single point, 2 runs (24 atoms, 72 k-points, spin-polarised, light settings): 10 to 17 s each on 16 vCPUs (AMD EPYC).", "r²SCAN relaxation, 2 runs (12 atoms): 6 s (320 k-points, 4 steps) and 13 s (144 k-points, 6 steps) on 16 vCPUs (AMD EPYC).", "r²SCAN0 relaxation (12 atoms, 48 k-points, 4 steps): 98 s on 16 vCPUs (AMD EPYC).", "Together these used 47 vCPU-minutes."]}}